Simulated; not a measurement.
{"formula": "ZnBe2Te3", "space_group": "Cc", "property": "spontaneous polarisation and its reversal", "method": {"name": "r²SCAN, by the Berry phase along a path from a relaxed non-polar structure, at 0 K", "program": "The DFT code, with our own scripts for that structure, the path, the branch and the barrier", "known_error": "The error of these figures isn't known, since our tests against measurement counted no such run."}, "notes": ["Of six far references that were found, DFT was given only the one that a learned potential, PET-OMat, chose after relaxing each itself. No value here is the potential's.", "References were sought only in the crystal's primitive cell. An antipolar order that needs a larger cell wasn't tried, and could lie far lower, even below the crystal.", "The search can miss a real ferroelectric, as in our tests it did NaNO₂, which reverses by turning its groups.", "The values leave out spin–orbit coupling.", "The remaining notes are on the crystal's structure and ground state.", "The gap in r²SCAN is typically 20 to 30% too narrow, by our tests.", "With spin–orbit coupling a gap in r²SCAN is usually too narrow, so it needn't be nearer the real one than the gap without."], "caution": "Some of these results are doubtful; see the notes after them.", "structure": {"cell": {"a": 7.108, "b": 12.336, "c": 7.1, "beta": 109.23}, "sites": [["Zn", "4a", 0, 0.0858, 0], ["Be", "4a", 0.0001, 0.4168, 0.0009], ["Be", "4a", 0.0013, 0.2538, 0.5014], ["Te", "4a", 0.1082, 0.4181, 0.3688], ["Te", "4a", 0.1328, 0.26, 0.8704], ["Te", "4a", 0.1368, 0.0931, 0.39]], "relaxed_in": "r²SCAN", "starting_structure": "a calculated one from the Alexandria database"}, "values": {"spontaneous_polarisation_μC_per_cm2": null, "switching_barrier_upper_bound_meV_per_atom": null, "polar_well_depth_upper_bound_meV_per_atom": null, "ideal_switching_field_upper_bound_MV_per_cm": null}, "ground_state": {"method": "r²SCAN", "program": "dft", "energy_above_hull_meV_per_atom": 10, "magnetic_order": "none"}, "notes_on_the_results": {"notes": ["This run failed a check, so its figures are only in these notes, as calculated, and aren't given as values. The route that was found is so long and so high that it says little of the crystal's own polarisation.", "The polarisation came out as 54.5 μC/cm², along [0.33 0 1]. The polarisation is the change from the reference, a non-polar structure halfway to the reversed crystal, on the one branch that the Berry phase follows over 10 points of a path from there to the crystal, which are interpolated and not relaxed. It is the charge that this route carries, and one that moves other atoms, or turns whole molecules, can give another size or the opposite sign.", "Relaxed with its symmetry held, the reference has space group C2/c, and came out 386 meV per atom above the crystal.", "With its own axes and origin, it has a = 7.62 Å, b = 13.568 Å, c = 6.789 Å and beta = 113.06°, with Zn at 4e (0, 0.0135, 0.25), Be at 4e (0, 0.4474, 0.25), Be at 4e (0, 0.7853, 0.25), Te at 4e (0, 0.6185, 0.25) and Te at 8f (0.1842, 0.1191, 0.5996).", "From the reference to the crystal, the crystal's sites move along the polarisation by Zn +0.83, Be1 +0.83, Be2 +0.84, Te1 −0.05, Te2 −1.05 and Te3 +1.10 Å, measured from the mean of the Te atoms. The largest shift in any direction is 1.93 Å, of Te.", "Barrier to reversal: at most 596 meV per atom, at 50% of the way from the crystal to the reference. The points between the two are interpolated and not relaxed, so the hump may be far smaller or absent on a better path, and another route could be easier. Without the hump, the barrier would be the reference's own height.", "Ideal switching field: at most 312 MV/cm, from the path's steepest slope of the energy against the polarisation, with the whole crystal turning over at once. Real crystals switch at far lower fields, by moving the walls between domains, if they don't break down first.", "The path has a gap at every point that was calculated, and the reference's is 1.43 eV.", "The search found only far references, which take a large shear, or a shift of over 1.2 Å for some atom or 0.56 Å as a root mean square. A real crystal may well not switch by so long a route.", "A path with a barrier of over 300 meV per atom doesn't show that a field could reverse the crystal."]}, "run_times": {"this_property": ["The learned potential PET-OMat, screening of polarisation-switching paths (12 atoms, 6 paths): 43 s on 4 vCPUs (AMD EPYC).", "r²SCAN relaxation (12 atoms, 36 k-points, 19 steps): 60 s on 4 vCPUs (AMD EPYC).", "r²SCAN relaxation (12 atoms, 36 k-points, 5 steps): 8 s on 16 vCPUs (AMD EPYC).", "r²SCAN single point (12 atoms, 120 k-points): 28 s on 4 vCPUs (AMD EPYC).", "r²SCAN single point with band energies (12 atoms, 36 k-points, bands at 65 k-points): 9 s on 16 vCPUs (AMD EPYC).", "r²SCAN single point with band energies, 2 runs (12 atoms, 36 k-points): 15 s (bands at 25 k-points) and 15 s (bands at 30 k-points) on 4 vCPUs (AMD EPYC).", "r²SCAN single point with Berry-phase polarisation, 10 runs (12 atoms, 5×5×5 k-mesh): 73 s to 1.7 min each on 4 vCPUs (AMD EPYC), summing to 15 min.", "Together these used 76 vCPU-minutes."]}}